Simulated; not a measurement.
{"material": "amorphous SiO₂/largely crystalline HfO₂ with an oxide layer of 75% Sc and 25% Ta", "family": "dipole layers between amorphous silica and largely crystalline hafnia", "design": {"dopant": "Ta", "codopant": "Sc", "share": 75}, "added_cations_1e14_per_cm2": {"Sc": 5.44, "Ta": 1.81}, "method": "Learned potentials made this structure. NEP89 quenched the two films, and PET-MAD relaxed them, and then, with every mass set to 25 u, melted the middle of the stack at 5000 K, held it at 3200 K for 4.5 ps, cooled it to 1400 K in 9 ps and then to 100 K, and relaxed it. r²SCAN at 500 eV (PAW, Γ point, dipole correction) then relaxed it for up to 12 steps, towards 0.12 eV/Å. Atoms tagged 0 stayed where the potentials put them, and those tagged 2 moved as one body. The undoped stacks' and crystalline oxides' values were calculated beforehand in the DFT code, with the same PAW files. A threshold shift is the vacuum step of a blank, which is the same stack with a layer of HfO₂, less this stack's.", "check_against_measurements": "This method missed its check: for six elements, differences between mean shifts were 0.32 V off, where 0.25 was allowed and predicting no change gives 0.44. That supports a large change's direction, and not its size. The other quantities are unchecked. Measured with Sc alone, in other stacks: −0.05 V for a whole film of its oxide, with fixed charge taken out (Adachi et al., ECS Transactions 11(4), 157, 2007).", "limits": "There is no silicon channel, gate metal or fixed charge, and the layer was put at the interface by hand. The potentials have no explicit long-range electrostatics. PET-MAD's energies favour large dipoles more than r²SCAN's do, so it probably exaggerates differences between layers. The slab's free faces can set its gap. The melt's height is fixed by an assumed volume for each oxide, which the added thickness mostly repeats.", "note": "This is one small glass. Its step scatters from glass to glass by 0.6 to 1.2 V, depending on the layer, so only the mean of many is a prediction. A state's shares are as the DFT code divides it among the atoms, and another division would give other shares.", "zero_of_the_shifts": "The blank only adds HfO₂ to HfO₂, which should shift nothing, yet its vacuum step lies 0.26 ± 0.05 V from that of the stack with no layer, for an unknown cause. So the zero of these shifts is unsure by about that much, and those from the blank were mostly more negative than the measured ones. This layer's mean shift is negative from the blank and positive from the stack with no layer, so the calculation doesn't show which way it moves a threshold.", "threshold_shift_of_all_cells_V": {"mean": -0.131, "standard_error": 0.081, "cells": 126, "mean_from_the_stack_with_no_layer": 0.129}, "r2SCAN": {"vacuum_step_hafnia_less_silica_eV": -2.103, "slab_gap_eV": 4.144, "highest_filled_state_shares": {"Si": 0.03, "O": 0.95, "Hf": 0.0, "Ta": 0.0, "Sc": 0.01}, "lowest_empty_state_shares": {"Si": 0.0, "O": 0.29, "Hf": 0.18, "Ta": 0.02, "Sc": 0.5}, "threshold_shift_V": 0.186, "largest_force_left_eV_per_angstrom": 0.403, "dopants": {"Sc": {"effective_coordination_number": 4.72, "oxygen_bond_angstrom": 2.076, "share_of_its_oxygens_on_Si": 0.42, "share_of_its_oxygens_on_Hf": 0.5}, "Ta": {"effective_coordination_number": 5.16, "oxygen_bond_angstrom": 1.959, "share_of_its_oxygens_on_Si": 0.3, "share_of_its_oxygens_on_Hf": 0.3}}, "Si_O_Si_bridges": 42, "oxygens_on_one_Si": 12, "O_O_bonds": 0}, "structure_from_the_learned_potentials": {"cell_angstrom": [10.5, 10.5, 29.0], "elements": "Si Si O O Si O Si O O O O O Si O O O Si O O O O Si O O Si O O O O O Si O O O O O O Si O O Si O O O Si O O O O O O Si O Si O O O Si O Si Si O Si Si Si Si Si O Si O Si O O O O Hf O Hf O O Hf O O Hf Hf Hf O Hf Hf O Hf O O O O O O O O Hf Hf O O O Hf Hf O Hf O O O O O Hf O O Hf Hf O O O Hf O O O O O Hf O O O Hf Hf O O O O Hf Hf Hf O O O O O Ta O O O Sc Sc Sc O O O O O O Sc O Sc O O Ta Sc O", "tags": "1110110010101001010011110011100110001110111001110010000001111010000001102221222211111211211112222121222122122211211222111121112111222122112121211111111111111111111111", "positions_angstrom": [[10.125, 8.943, 13.971], [10.345, 4.846, 11.514], [9.703, 7.589, 10.062], [8.092, 8.083, 7.843], [0.214, 2.843, 9.163], [0.02, 8.736, 12.372], [3.524, 4.917, 7.868], [3.116, 3.634, 6.924], [1.358, 9.284, 10.059], [4.098, 6.416, 5.376], [4.093, 3.046, 11.399], [0.769, 2.7, 5.947], [10.392, 8.911, 10.758], [2.774, 8.664, 6.346], [2.64, 6.227, 7.509], [7.744, 1.576, 9.692], [5.498, 5.743, 6.008], [10.305, 1.683, 10.163], [1.29, 6.825, 5.42], [4.812, 10.078, 5.94], [3.951, 8.672, 10.604], [4.524, 4.445, 10.73], [9.79, 10.494, 14.315], [3.111, 0.685, 10.648], [6.309, 0.128, 6.134], [5.06, 5.32, 7.515], [6.275, 8.012, 13.426], [3.941, 5.586, 11.802], [3.565, 4.623, 9.44], [6.863, 2.955, 7.578], [2.055, 2.389, 6.903], [5.181, 1.872, 9.392], [3.041, 7.397, 13.146], [10.346, 6.828, 7.762], [1.585, 2.335, 8.461], [8.13, 5.674, 8.856], [9.197, 9.989, 10.53], [8.909, 1.065, 10.675], [5.402, 0.879, 11.915], [6.619, 6.899, 5.952], [0.881, 4.019, 14.301], [2.256, 4.995, 13.999], [6.609, 6.921, 10.857], [3.594, 10.123, 8.375], [2.75, 7.057, 6.115], [8.75, 5.226, 11.359], [6.147, 4.492, 10.483], [6.616, 8.934, 15.958], [6.418, 1.572, 5.375], [9.166, 7.465, 5.52], [8.588, 1.6, 12.142], [3.431, 10.082, 6.769], [10.021, 4.987, 6.01], [7.791, 7.989, 6.235], [2.642, 0.963, 6.405], [6.151, 4.342, 5.401], [6.517, 0.387, 7.719], [2.51, 5.986, 12.639], [0.323, 4.16, 10.117], [2.967, 9.723, 9.895], [4.433, 1.583, 10.792], [9.66, 3.036, 7.93], [7.403, 5.606, 10.402], [9.029, 7.041, 8.682], [10.364, 6.546, 6.15], [6.956, 3.012, 5.944], [6.589, 1.735, 8.605], [8.534, 3.008, 5.548], [9.867, 3.431, 6.356], [0.047, 4.632, 15.556], [7.196, 7.969, 14.718], [7.341, 9.453, 5.682], [6.018, 7.397, 23.619], [8.41, 9.146, 21.612], [3.21, 0.396, 23.566], [5.681, 3.971, 18.419], [5.689, 2.146, 21.808], [9.827, 0.393, 22.097], [6.017, 0.397, 23.619], [3.161, 9.147, 21.609], [0.501, 7.431, 18.305], [9.526, 7.309, 19.915], [4.442, 2.32, 18.321], [2.868, 2.172, 19.531], [3.536, 5.334, 16.235], [7.162, 9.146, 23.196], [1.763, 0.411, 19.848], [8.383, 2.162, 19.36], [4.576, 7.396, 22.092], [3.944, 2.119, 14.105], [3.127, 9.092, 19.492], [1.736, 9.087, 17.961], [7.074, 6.564, 15.615], [5.689, 5.646, 21.807], [3.16, 2.147, 21.61], [0.768, 0.393, 23.622], [3.16, 5.65, 21.61], [2.433, 3.685, 16.462], [8.458, 3.897, 23.571], [8.424, 5.47, 19.423], [1.914, 5.643, 23.197], [6.017, 3.897, 23.621], [0.438, 9.145, 21.809], [9.579, 3.895, 19.904], [7.163, 5.646, 23.197], [1.913, 2.144, 23.197], [10.455, 3.977, 12.93], [7.162, 2.145, 23.197], [0.768, 3.894, 23.625], [3.209, 3.896, 23.565], [4.321, 0.35, 19.875], [4.244, 7.418, 19.996], [8.41, 2.147, 21.613], [5.764, 7.606, 17.184], [6.878, 1.135, 14.412], [3.21, 7.397, 23.568], [9.826, 7.394, 22.097], [4.577, 3.897, 22.093], [2.006, 1.541, 17.606], [7.084, 3.799, 19.842], [5.146, 4.121, 16.194], [3.054, 5.745, 19.514], [0.438, 5.644, 21.81], [4.573, 5.751, 18.011], [7.346, 5.059, 17.724], [4.656, 9.161, 17.958], [0.437, 2.144, 21.812], [5.433, 0.568, 18.086], [4.32, 4.076, 20.013], [1.853, 3.909, 19.307], [0.77, 7.394, 23.622], [1.914, 9.143, 23.196], [9.826, 3.894, 22.098], [0.826, 8.276, 14.832], [8.459, 7.396, 23.572], [8.459, 0.395, 23.57], [7.143, 0.222, 19.144], [8.292, 9.082, 19.48], [4.577, 0.398, 22.094], [0.474, 0.311, 18.338], [5.688, 9.147, 21.806], [9.563, 0.418, 19.941], [8.41, 5.648, 21.612], [6.882, 2.259, 17.703], [1.25, 2.46, 14.597], [2.76, 1.731, 15.712], [9.9, 2.112, 17.974], [7.091, 7.646, 18.758], [8.772, 8.084, 14.36], [2.775, 8.587, 14.83], [8.888, 1.676, 13.996], [8.517, 5.165, 16.048], [1.115, 5.902, 11.795], [1.726, 7.345, 19.838], [4.026, 7.267, 15.899], [8.114, 3.407, 15.189], [2.248, 0.044, 15.437], [9.709, 9.116, 18.037], [6.398, 2.626, 15.761], [4.784, 1.062, 16.14], [0.722, 3.993, 17.609], [1.978, 5.993, 17.617], [4.22, 9.652, 13.862], [5.125, 0.707, 13.771], [5.045, 7.664, 11.906], [9.826, 5.7, 17.84]]}, "structure_after_r2SCAN": {"cell_angstrom": [10.5, 10.5, 29.0], "elements": "Si Si O O Si O Si O O O O O Si O O O Si O O O O Si O O Si O O O O O Si O O O O O O Si O O Si O O O Si O O O O O O Si O Si O O O Si O Si Si O Si Si Si Si Si O Si O Si O O O O Hf O Hf O O Hf O O Hf Hf Hf O Hf Hf O Hf O O O O O O O O Hf Hf O O O Hf Hf O Hf O O O O O Hf O O Hf Hf O O O Hf O O O O O Hf O O O Hf Hf O O O O Hf Hf Hf O O O O O Ta O O O Sc Sc Sc O O O O O O Sc O Sc O O Ta Sc O", "tags": "1110110010101001010011110011100110001110111001110010000001111010000001102221222211111211211112222121222122122211211222111121112111222122112121211111111111111111111111", "positions_angstrom": [[10.23, 8.68, 13.965], [10.332, 4.915, 11.243], [9.71, 7.563, 10.072], [8.092, 8.083, 7.843], [0.228, 2.891, 9.117], [0.111, 8.693, 12.362], [3.524, 4.917, 7.868], [3.116, 3.634, 6.924], [1.423, 9.228, 10.049], [4.098, 6.416, 5.376], [4.22, 3.012, 11.407], [0.769, 2.7, 5.947], [10.464, 8.87, 10.735], [2.774, 8.664, 6.346], [2.64, 6.227, 7.509], [7.75, 1.55, 9.706], [5.498, 5.743, 6.008], [10.302, 1.854, 10.232], [1.29, 6.825, 5.42], [4.812, 10.078, 5.94], [3.987, 8.59, 10.492], [4.571, 4.39, 10.65], [9.916, 10.166, 14.522], [3.173, 0.638, 10.673], [6.309, 0.128, 6.134], [5.06, 5.32, 7.515], [6.549, 8.736, 13.242], [3.97, 5.593, 11.641], [3.548, 4.526, 9.413], [6.863, 2.955, 7.578], [2.055, 2.389, 6.903], [5.17, 1.889, 9.357], [2.884, 7.299, 12.959], [10.346, 6.828, 7.762], [1.585, 2.335, 8.461], [8.13, 5.674, 8.856], [9.357, 9.995, 10.392], [8.97, 1.039, 10.63], [5.577, 0.688, 11.702], [6.619, 6.899, 5.952], [0.927, 3.772, 13.81], [2.287, 4.783, 13.554], [6.586, 6.884, 11.004], [3.594, 10.123, 8.375], [2.75, 7.057, 6.115], [8.733, 5.247, 11.304], [6.174, 4.48, 10.386], [6.883, 8.843, 15.914], [6.418, 1.572, 5.375], [9.166, 7.465, 5.52], [8.73, 1.335, 12.172], [3.431, 10.082, 6.769], [10.021, 4.987, 6.01], [7.791, 7.989, 6.235], [2.642, 0.963, 6.405], [6.151, 4.342, 5.401], [6.517, 0.387, 7.719], [2.473, 5.925, 12.326], [0.325, 4.342, 9.822], [3.004, 9.708, 9.875], [4.511, 1.53, 10.794], [9.66, 3.036, 7.93], [7.38, 5.632, 10.384], [9.029, 7.041, 8.682], [10.364, 6.546, 6.15], [6.956, 3.012, 5.944], [6.589, 1.735, 8.605], [8.534, 3.008, 5.548], [9.867, 3.431, 6.356], [0.024, 4.323, 15.024], [7.309, 8.075, 14.511], [7.341, 9.453, 5.682], [6.173, 7.144, 22.779], [8.565, 8.893, 20.772], [3.365, 0.143, 22.726], [5.786, 3.673, 17.666], [5.844, 1.894, 20.968], [9.982, 0.14, 21.257], [6.172, 0.144, 22.779], [3.315, 8.895, 20.77], [0.619, 7.234, 17.28], [9.712, 7.102, 19.101], [4.63, 1.989, 17.465], [3.055, 1.859, 18.683], [3.522, 5.03, 15.471], [7.316, 8.893, 22.356], [1.882, 0.1, 19.017], [8.517, 1.928, 18.514], [4.731, 7.144, 21.252], [4.239, 1.699, 13.629], [3.197, 8.835, 18.684], [1.942, 8.869, 17.022], [6.842, 6.56, 14.972], [5.844, 5.393, 20.967], [3.315, 1.895, 20.77], [0.923, 0.14, 22.782], [3.315, 5.397, 20.77], [2.404, 3.367, 15.702], [8.613, 3.644, 22.731], [8.462, 5.357, 18.613], [2.068, 5.391, 22.357], [6.172, 3.645, 22.781], [0.593, 8.892, 20.969], [9.744, 3.698, 18.932], [7.318, 5.393, 22.358], [2.068, 1.891, 22.357], [10.533, 3.873, 12.47], [7.317, 1.892, 22.358], [0.923, 3.642, 22.785], [3.363, 3.643, 22.725], [4.469, 0.099, 19.082], [4.399, 7.124, 19.136], [8.564, 1.895, 20.773], [5.754, 7.192, 16.762], [7.165, 0.788, 14.19], [3.364, 7.144, 22.728], [9.98, 7.141, 21.258], [4.732, 3.644, 21.253], [2.233, 1.195, 16.84], [7.244, 3.581, 19.035], [5.134, 3.88, 15.44], [3.079, 5.454, 18.721], [0.592, 5.391, 20.97], [4.577, 5.384, 17.298], [7.273, 4.999, 16.946], [4.707, 8.86, 17.267], [0.592, 1.892, 20.972], [5.648, 0.193, 17.32], [4.427, 3.742, 19.21], [1.992, 3.604, 18.523], [0.924, 7.141, 22.782], [2.069, 8.89, 22.356], [9.98, 3.641, 21.258], [0.797, 7.806, 14.875], [8.614, 7.144, 22.732], [8.614, 0.142, 22.73], [7.317, 0.007, 18.447], [8.452, 8.834, 18.674], [4.732, 0.145, 21.254], [0.612, 0.061, 17.449], [5.843, 8.894, 20.966], [9.741, 0.196, 19.093], [8.564, 5.396, 20.772], [7.046, 2.045, 16.918], [1.206, 2.169, 13.899], [2.816, 1.501, 14.913], [10.021, 1.846, 17.064], [7.221, 7.28, 18.27], [8.869, 7.756, 14.192], [2.796, 8.427, 14.655], [9.15, 1.42, 13.981], [8.489, 5.135, 15.287], [1.067, 5.984, 11.547], [1.856, 7.141, 18.89], [4.11, 6.997, 15.387], [8.108, 3.342, 14.566], [2.145, -0.141, 14.593], [9.839, 8.89, 17.214], [6.427, 2.472, 14.982], [4.886, 0.47, 15.462], [0.621, 3.784, 17.017], [1.984, 5.653, 16.828], [4.187, 9.239, 13.359], [5.476, 0.065, 13.504], [4.954, 7.762, 11.92], [9.767, 5.605, 17.001]]}, "run_times": ["melt and quench of 2 cells with the learned potential PET-MAD, 64 runs (166 atoms): 2,144 to 5,477 s each on 4 vCPUs (AMD EPYC, Intel Xeon).", "r²SCAN relaxation, 127 runs (166 atoms): 121 to 1,001 s each on 16 vCPUs (AMD EPYC, Intel Xeon).", "HSE06 single point, 4 runs (166 atoms): 422 to 528 s each on 16 vCPUs (AMD EPYC)."]}